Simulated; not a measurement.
{"formula": "Mg3Ni2", "space_group": "R-3", "property": "electric field gradients and quadrupole couplings", "method": {"name": "r²SCAN", "program": "our DFT code", "known_error": "In our tests on 74 crystals, 83 quadrupole couplings of various elements lay typically 10% from the measured ones, and within 25% four times in five, though small ones can be far off."}, "notes": ["The gradients are for atoms at rest. Vzz is the tensor's principal value of largest size. A coupling is the size of eQVzz/h, for the isotope's tabulated quadrupole moment Q (Stone, IAEA, INDC(NDS)-0833, 2021). A site's number counts its element's sites in the structure's order.", "The gradient at Ni is less sure than the known error says. In our repeats of gradients over 0.3 × 10²¹ V/m² that passed our other checks, our DFT code's and VASP's sizes differed by over a quarter at 17 of 48 sites of Ni and 12 of 44 of Ir, against 4% of all others."], "caution": "Some of these results are doubtful; see the notes after them.", "structure": {"cell": {"a": 7.669, "c": 14.196}, "sites": [["Mg", "3a", 0, 0, 0], ["Mg", "6c", 0, 0, 0.2144], ["Mg", "18f", -0.0033, 0.243, 0.5921], ["Ni", "18f", 0.0343, 0.6106, 0.5666]], "relaxed_in": "r²SCAN", "starting_structure": "a guess, made by putting other elements into a known structure and scaling its cell"}, "values": {"sites": {"Mg1": {"Vzz_1e21_V_per_m2": 0.47, "asymmetry": 0.0, "Vzz_axis": "along c", "isotope": "25Mg", "quadrupole_coupling_size_MHz": 2.26, "highest_NQR_line_MHz": 0.677}, "Mg2": {"Vzz_1e21_V_per_m2": 1.55, "asymmetry": 0.0, "Vzz_axis": "along c", "isotope": "25Mg", "quadrupole_coupling_size_MHz": 7.47, "highest_NQR_line_MHz": 2.24}, "Mg3": {"Vzz_1e21_V_per_m2": 0.85, "asymmetry": 0.61, "Vzz_axis": "at 80° to its shortest bond (to Ni)", "isotope": "25Mg", "quadrupole_coupling_size_MHz": 4.1, "highest_NQR_line_MHz": 1.16}, "Ni": {"Vzz_1e21_V_per_m2": -1.3, "asymmetry": 0.37, "isotope": "61Ni", "quadrupole_coupling_size_MHz": 5.11, "highest_NQR_line_MHz": 2.61}}}, "ground_state": {"method": "r²SCAN", "program": "our DFT code", "energy_above_hull_meV_per_atom": 114, "magnetic_order": "none"}, "notes_on_the_results": {"notes": ["At Ni, a coarser mesh of k-points may change the gradient by up to a quarter, or by 0.04 × 10²¹ V/m² where it is small."]}, "run_times": {"this_property": ["Our DFT code, r²SCAN single point with electric field gradients, 2 runs (15 atoms): 14 s (400 k-points) and 39 s (10×10×10 k-mesh) on 16 vCPUs (Intel Xeon)."]}}